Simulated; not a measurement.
{"formula": "AsN2Se2", "space_group": "C2/m", "property": "optical response and colour of a metal", "method": {"name": "r²SCAN+rVV10", "program": "dft", "known_error": "In our tests on 21 metals, its reflectance near 633 nm missed the measured one by 4 percentage points in the median, but by 19 to 28 in copper, TiN and AuAl₂, and in an earlier test by 38 in VN."}, "notes": ["The spectrum is that of independent particles, without local fields or spin–orbit coupling. The free electrons' damping isn't calculated, but taken as 0.1 eV. The transitions between bands are smeared by 0.1 eV, and their lifetimes, which would smooth peaks and dips, are left out.", "A reflectance is a flat surface's at normal incidence, and the colour is that of its mirror reflection in daylight. They and ε are means over polarisations. The film is free-standing and has that mean ε, and the sunlight is AM1.5G. The sphere is far smaller than the wavelength, and a value for a range is a mean over photon energy. The dip is the lowest clear local minimum from 390 to 750 nm, and its place is only rough.", "Local fields would change ε most for light polarised perpendicular to its layers.", "The lowest plasmon is taken as the first energy at which ε₁ rises through zero with an ε₂ under 2, or under 5 if that zero is sharp. The strongest peak of energy loss can lie far higher."], "values": {"unscreened_plasma_energy_of_free_electrons_eV": 2.98, "least_unscreened_plasma_energy_over_polarisations_eV": 0.14, "polarisation_of_plasmon_and_onset": "in the direction in which the crystal conducts best", "lowest_plasmon_eV": 7.84, "interband_onset_eV": 0.53, "reflectance_percent": {"450 nm": 35, "550 nm": 25, "633 nm": 26, "650 nm": 25}, "permittivity_at_633_nm": {"ε1": 7.7, "ε2": 3.3}, "dip_in_reflectance": {"wavelength_nm": 520, "reflectance_percent": 23}, "interband_ε2": {"0.5 eV": 0.35, "0.75 eV": 2.6, "1 eV": 2.2, "1.25 eV": 1.8, "1.5 eV": 4.3, "2 eV": 3.5, "3 eV": 11, "5 eV": 10}, "colour_CIELAB": {"L*": 58, "a*": 10, "b*": -12, "C*": 16}, "sunlight_absorbed_by_an_opaque_piece_percent": 68, "daylight_through_a_10_nm_film_percent": 66, "width_of_hyperbolic_range_eV": 0.63, "absorption_of_a_small_sphere_in_water_um2_per_um3": {"400 to 700 nm": 4.9, "700 to 1350 nm": 7.8}, "mean_interband_ε2_from_800_to_2500_nm": 2.3}, "structure": {"cell": {"a": 6.27, "b": 3.587, "c": 10.023, "beta": 96.21}, "sites": [["As", "2a", 0, 0, 0], ["N", "4i", 0.0501, 0, 0.4586], ["Se", "4i", 0.3602, 0, 0.1564]], "relaxed_in": "r²SCAN+rVV10", "starting_structure": "a calculated one from the Alexandria database"}, "ground_state": {"method": "r²SCAN+rVV10", "program": "dft", "energy_above_hull_meV_per_atom": 84, "magnetic_order": "none"}, "notes_on_the_results": {"notes": ["The free electrons' plasma energy is 2.98 eV (3.8 along b, 3.6 along a and 0.1 perpendicular to the ab plane). The plasmon is given for light polarised in the direction in which the crystal conducts best. That polarisation's ε₁ first rises through zero at 1.14 eV, but with an ε₂ of 3.6 that is too damped to count as a plasmon. With such a loss a zero counts only if its width is under a fifth of its energy, and this one's width is 0.31 eV. The lowest zero that is sharp, or has little loss, is the plasmon at 7.84 eV.", "Up to 8 eV, the mean ε₂ of the transitions between bands has 5 peaks, of which the lowest in energy and the most prominent are 2.6 at 0.8 eV, 4.3 at 2.1 eV, 15 at 3.2 eV and 15 at 4.0 eV. For light polarised in the direction in which the crystal conducts best, the ε₂ of the transitions between bands first reaches 1 at 0.53 eV. A clear window, in which it stays under 1 just above the plasmon, is looked for only where the plasmon lies under 5 eV.", "Between 0.5 and 5 eV, a small sphere of it in water absorbs with its most prominent peak at 1.01 eV, where its cross-section for each volume is 15 μm² per μm³ and ε is −3.1 + 4.5i for the polarisation that absorbs most. By 5 eV that cross-section has risen further, to 59. The sphere's plasmon needs ε₁ near −3.5 and a small ε₂.", "From 0.3 eV, the lowest energy that is looked at, to 0.93 eV the crystal is hyperbolic: ε₁ is negative for one polarisation and positive for another, and in both larger in size than ε₂. The loss matters least at 0.48 eV, where ε is −45 + 13i along b and 7.5 + 0.02i perpendicular to the ab plane. Its upper end is set by the negative ε₁, and just beyond it ε is −5.0 + 5.1i along b."]}, "run_times": {"this_property": ["r²SCAN+rVV10 single point with independent-particle optics (5 atoms, 576 k-points, 62 bands, k·p interpolation between the k-points): 70 s on 4 vCPUs (Intel Xeon)."]}}